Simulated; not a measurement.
{"material": "amorphous Zr₅₇Ti₂₂Y₂₁ oxide", "nominal_atomic_percent": {"O": 65.46, "Ti": 7.6, "Y": 7.25, "Zr": 19.69}, "how_its_cells_were_made": "The learned potential PET-MAD-S 1.6 cooled 6 melts of about 101 atoms (starting temperature 3700 to 4300 K) at 81 to 95 K/ps, with its pressure corrected to DFT's, to 45% of their starting temperature, and then to 300 K in a few ps. VASP, in r²SCAN+rVV10 without spin, then relaxed each glass's atoms and volume at 0 K. Springs kept the hot anions from pairing. So fast a quench leaves more disorder than a real glass has, and the composition may really crystallise or unmix.", "cell": "Number 6 of 6. One cell's values scatter about the glass's.", "atoms_in_the_cell": {"O": 66, "Ti": 7, "Y": 8, "Zr": 20}, "structure": {"method": "A learned potential's quench, last relaxed in r²SCAN+rVV10 by our DFT code.", "cubic_cell_side_angstrom": 10.711, "positions_angstrom": {"O": [[3.73, 8.26, 4.13], [9.17, 6.68, 3.83], [6.52, 7.67, 6.42], [7.68, 9.63, 5.13], [2.11, 10.27, 3.0], [5.99, 2.21, 6.57], [9.62, 1.01, 9.1], [6.23, 10.35, 1.8], [10.54, 4.92, 8.79], [0.69, 2.55, 4.35], [9.17, 2.68, 1.01], [4.93, 2.11, 9.23], [1.26, 4.9, 2.92], [3.3, 1.67, 7.39], [9.26, 8.91, 8.56], [1.34, 8.03, 9.1], [8.87, 10.1, 0.5], [1.66, 0.45, 0.06], [8.78, 0.85, 3.79], [1.4, 7.99, 6.4], [0.34, 5.73, 5.67], [1.14, 7.54, 3.59], [6.62, 2.55, 3.82], [4.06, 5.47, 3.42], [7.75, 7.73, 1.55], [5.7, 0.15, 4.34], [2.5, 5.06, 8.12], [1.63, 0.3, 5.52], [3.89, 10.45, 9.24], [4.78, 3.48, 2.07], [7.17, 10.69, 7.19], [4.42, 9.68, 6.8], [10.06, 9.21, 3.89], [0.63, 2.7, 6.75], [6.43, 7.77, 3.8], [7.85, 6.53, 9.09], [9.9, 7.13, 0.03], [1.1, 2.48, 9.14], [3.93, 8.61, 1.19], [6.75, 5.16, 3.49], [0.23, 1.07, 2.27], [5.92, 4.87, 5.9], [2.57, 6.7, 1.92], [3.11, 3.53, 10.35], [1.5, 5.52, 0.16], [9.79, 4.95, 1.56], [3.95, 0.87, 1.12], [4.34, 5.81, 0.37], [8.48, 5.1, 6.42], [3.29, 4.15, 5.62], [3.99, 6.6, 6.61], [1.25, 8.43, 1.01], [1.28, 10.58, 8.25], [6.57, 0.21, 9.68], [5.47, 4.85, 8.41], [3.81, 7.86, 8.95], [6.12, 8.26, 10.24], [9.22, 3.71, 3.77], [7.63, 3.22, 9.25], [2.0, 2.78, 1.78], [7.04, 4.94, 0.87], [9.2, 7.78, 6.23], [3.89, 2.11, 4.1], [6.71, 2.17, 1.14], [9.8, 0.12, 6.37], [8.58, 2.56, 6.33]], "Ti": [[8.61, 9.54, 6.87], [2.04, 0.92, 1.72], [10.37, 7.55, 4.78], [4.07, 4.95, 7.13], [0.11, 1.22, 7.79], [1.49, 4.28, 9.36], [2.65, 8.53, 2.66]], "Y": [[8.89, 4.93, 10.26], [5.45, 3.77, 10.47], [5.88, 6.62, 1.92], [5.78, 7.09, 8.38], [10.51, 6.93, 7.86], [8.02, 9.42, 2.89], [0.18, 9.68, 10.16], [2.48, 6.28, 4.87]], "Zr": [[7.44, 6.36, 5.1], [2.93, 1.61, 9.49], [7.46, 1.08, 5.27], [5.02, 3.93, 4.26], [0.1, 0.32, 4.18], [3.03, 4.64, 1.68], [0.06, 3.22, 2.42], [5.34, 0.67, 7.88], [5.32, 1.34, 2.6], [2.76, 7.29, 10.58], [2.46, 2.07, 5.6], [2.59, 9.0, 7.65], [5.47, 9.0, 5.14], [8.14, 1.26, 10.53], [7.16, 3.72, 7.31], [7.71, 3.66, 2.33], [5.14, 9.95, 0.14], [0.36, 6.54, 1.78], [8.18, 8.16, 10.37], [10.09, 3.87, 5.6]]}}, "density": {"method": "The volume that VASP's r²SCAN+rVV10 gave after the learned potential's quench.", "known_error": "It was 4% from the measured density (root mean square) in 45 oxide glasses and dense films.", "g_per_cm3": 5.31}, "thermal_conductivity": {"method": "Calculated by the harmonic theory of Allen and Feldman, in r²SCAN+rVV10 without spin, by our plane-wave PAW DFT code. That relaxed the cell's atoms again at its volume, to 0.003 eV/Å, and found its force constants by perturbation theory, at 500 eV and Γ. They were interpolated to 4×4×4 wavevectors, with the long-ranged forces of the Born charges. A mode's diffusivity sums its couplings to the others by the heat flux, and we gave that sum's delta function a Gaussian's standard deviation of 1.1 meV, which is four spacings of the lower half of the modes. The modes have Bose–Einstein statistics, and the structure is frozen at every temperature. Anharmonicity, the long free paths of sound waves, any electrons' heat and a film's interfaces are left out.", "known_error": "It usually reads low, and it failed its check on films. For about 55 bulk oxide glasses at room temperature, it gave a median 0.8 of the measured value, and 0.65 to 1.1 for eight in ten. About a quarter of those were measured as diffusivities, which we multiplied by our own heat capacities. For 19 oxide and nitride films the median was 0.8 too, but that range was 0.5 to 1.6, and it predicted the changes between one laboratory's films no better than assuming none. In–Zn and In–Ga–Zn oxides read 0.45 to 0.75, and no oxide of Hf or Zr could be checked. Other temperatures are nearly unchecked, and the cold values can be much lower still, as Si₃N₄'s was at 100 K.", "cautions": ["Some of these results are doubtful; see the notes after them."], "at_300_k_w_per_m_k": 1.06, "along_x_y_and_z_at_300_k_w_per_m_k": [1.09, 1.04, 1.04], "by_temperature_w_per_m_k": {"100 K": 0.49, "150 K": 0.709, "200 K": 0.868, "250 K": 0.978, "300 K": 1.06, "400 K": 1.15, "500 K": 1.2, "600 K": 1.23}, "notes_on_the_results": {"cautions": ["In this cell, some interpolated modes away from Γ are imaginary, and are left out."]}}, "dielectric_response": {"method": "Perturbation theory in r²SCAN+rVV10 by our DFT code, on a shifted 2×2×2 mesh, with the ions' part from the harmonic modes at Γ. One soft mode can dominate that part in a cell.", "known_error": "These weren't themselves checked against measurements. In 356 oxide cells both constants were a median 2% above those of a method in VASP, whose static constant erred by about 25% against measured oxides. That one was 1.6 to 1.8 times too high for five of nine films with much La or Zr, and only 0.4 to 0.6 of the four highest measured constants, those of Nb₂O₅, SrTa₂O₆, LaLuO₃ and a bismuth borate.", "electronic_dielectric_constant": 4.79, "static_dielectric_constant": 24.4, "mean_born_charges_e": {"O": -2.57, "Ti": 4.94, "Y": 3.97, "Zr": 5.17}}, "run_times": ["r²SCAN+rVV10 relaxation, perturbation theory with a field and Allen–Feldman sums in our DFT code (101 atoms): 658 s on 16 vCPUs (AMD EPYC)."]}